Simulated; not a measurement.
{"formula": "AgGa5Te8", "space_group": "C2", "property": "refractive index and optical absorption", "method": {"name": "r²SCAN+rVV10 by independent particles, moved to HSE06's gap, without excitons, local fields, phonons or spin–orbit coupling", "program": "dft", "known_error": "In our tests on 54 crystals with direct gaps over 1.2 eV, it missed the refractive index measured below the gap by 3% on average, while Abbe numbers were about a quarter too high, and absorption near the edge was often only half the measured."}, "notes": ["The onsets share the error of HSE06's gap. In our tests on 80 compounds of Cu or Ag, HSE06 missed the measured gap by 0.35 eV on average, and was usually too narrow.", "The remaining notes are on the crystal's structure and ground state.", "The ground state's two gaps alone don't show whether spin–orbit coupling has inverted the bands.", "r²SCAN+rVV10 puts Cu's and Ag's filled d levels too high, so such a compound's gap is typically 0.6 to 1.1 eV too narrow, and can close.", "With spin–orbit coupling a gap in r²SCAN+rVV10 is usually too narrow, unless the bands are inverted, so it needn't be nearer the real one than the gap without."], "caution": "Some of these results are doubtful; see the notes after them.", "structure": {"cell": {"a": 8.497, "b": 11.877, "c": 8.516, "beta": 90.36}, "sites": [["Ag", "2a", 0, 0, 0], ["Ga", "2a", 0, 0.4835, 0], ["Ga", "2b", 0, 0.01, 0.5], ["Ga", "2b", 0, 0.4949, 0.5], ["Ga", "4c", 0.2358, 0.2465, 0.2515], ["Te", "4c", 0.0073, 0.6277, 0.2477], ["Te", "4c", 0.0265, 0.1368, 0.7435], ["Te", "4c", 0.2435, 0.8669, 0.4822], ["Te", "4c", 0.2477, 0.3569, 0.9876]], "relaxed_in": "r²SCAN+rVV10", "starting_structure": "a guess, made by putting other elements into another crystal's structure, and relaxing or resizing it with learned potentials"}, "values": {"refractive_index_at_long_wavelengths": 3.12, "electronic_permittivity": 9.73, "refractive_index_at_589_nm": 3.82, "refractive_index_at_589_nm_by_polarisation": {"nearly perpendicular to the bc plane": 3.8, "at 8° from c": 3.82, "along b": 3.85}, "birefringence_at_long_wavelengths": 0.058, "birefringence_at_589_nm": 0.051, "abbe_number": null, "onset_of_direct_absorption_at_1_per_μm_eV": 1.55, "onset_above_band_gap_eV": 0.82, "onset_of_direct_absorption_at_10_per_μm_eV": 2.1, "direct_absorption_at_589_nm_per_μm": 10, "efficiency_of_an_ideal_solar_cell_0.5_μm_thick_by_direct_absorption_percent": 15.2}, "ground_state": {"method": "r²SCAN+rVV10", "program": "dft", "energy_above_hull_meV_per_atom": 0, "magnetic_order": "none"}, "notes_on_the_results": {"notes": ["Every transition is moved up by 0.39 eV, which makes the least direct gap 0.73 eV, as in HSE06. That is also its band gap.", "The transition across r²SCAN+rVV10's least direct gap, at Γ, is weak: its Kane energy 2|p|²/m is 0.24 eV, as a mean over polarisations. The first transition at that point whose mean Kane energy is 1 eV or more lies 1.02 eV higher.", "Direct absorption that is under 1 per μm, but can still matter in a thick piece, begins at the least direct gap of 0.73 eV.", "Some polarisation reaches 1 per μm at 1.34 eV, and at 1.71 eV all of them do, a spread of 0.37 eV. The first polarisation lies nearly perpendicular to the bc plane and the last at 5° from c, 87° apart.", "Up to 8 eV, the mean ε₂, smoothed, has a peak of 13 at 4.1 eV.", "Light of 589 nm lies above the direct gap, so the index there is the real part of a complex one, which we haven't tested and which can change fast with the wavelength. The mean index doesn't rise from 656 nm to 486, where it is 3.68 and 3.57, so it has no Abbe number.", "Sunlight (AM1.5G) offers 59.1 mA/cm² above the band gap of 0.73 eV, of which a film 500 nm thick on a mirror, with no reflection at its front, absorbs 37.7. With only the radiative loss of a perfect absorber with that gap, a film's efficiency would be 15.2%. That is as uncertain as the absorption near the edge.", "The shift exceeds the gap that it corrects, so the strength of the absorption near the edge is uncertain. If p, d or f levels of Te form a band edge, spin–orbit coupling mixes them, which can brighten a weak or forbidden transition, though not one that parity forbids, and can shrink the spread between polarisations.", "Spin–orbit coupling, which is left out, narrows the least direct gap by 0.21 eV, and may move the onsets by as much.", "The remaining notes are on the crystal's structure and ground state.", "An estimate puts this formula's other structure higher. It rests on a stored DFT result in the DFT code's r²SCAN, shifted by a fit to the scale of the DFT code's r²SCAN+rVV10. Only the shift depends on a structure that a learned potential relaxed."]}, "run_times": {"this_property": ["HSE06 single point with band energies (14 atoms, 45 k-points, bands at 3 k-points): 73 s on 32 vCPUs (AMD EPYC).", "HSE06 single point (14 atoms, 45 k-points): 3.0 min on 32 vCPUs (AMD EPYC).", "r²SCAN+rVV10 single point with independent-particle optics, 2 runs (14 atoms, 72 k-points): 31 s (1 k-point for the optics, 19 empty bands) and 11 min (76 empty bands) on 16 vCPUs (AMD EPYC).", "Together these used 5.2 vCPU-hours."]}}